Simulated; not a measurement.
{"layers_of": "CH3C", "formula": "C2H3", "series": "Only the coverage changes.", "face": "C54-TiSi₂(131)", "about": "Part of a network of reactions for the thermal atomic layer deposition of TiSi2 on itself. The slab was cut from the crystal at rev-vdW-DF2's lattice (a = 4.805, b = 8.267, c = 8.541 Å), and is 7.5 Å thick, with its lowest 50% of atoms held and Si and Ti outermost. In rev-vdW-DF2 its surface energy is 10% above that of the lowest face that was tried, (111), at chemical potentials midway between those of the film's equilibria with its two neighbouring solids. In rev-vdW-DF2's tests of this slab with Cl, CO and an adatom, a finer k-mesh than the energies' moved an energy of adsorption by up to 0.01 eV (0.8%), a wider cell (where the site was the same) by 0.008 eV (0.5%), and more held layers by 0.01 eV (0.7%), where the percentages are of those energies' mean size. By rev-vdW-DF2's static energies this ending would take up more Si even at the film's Si-poor limit, so a lone fragment here binds to a face that would probably be partly covered. The film is taken to be this form of the crystal, though it may grow in another, or be amorphous.", "method": "Plane-wave PAW DFT in our DFT code. rev-vdW-DF2 made the structures and vibrations, from starts that learned potentials proposed, and r²SCAN+rVV10, optB88-vdW and RPBE are single points on those structures. optB88-vdW is close kin to rev-vdW-DF2, so their agreement shows little. RPBE has no dispersion, so it binds large fragments too weakly, to the slab and to each other. A star marks what is adsorbed. Energies are electronic, with no zero-point energy unless they say so. PET-MAD ran with D3 dispersion. The slab is Ti24Si48, with its lowest 36 atoms held, in a cell of 1.11 nm² by 25 Å, with a dipole correction. Its k-mesh is 2×2 shifted for structures and 3×3 shifted for energies, which are extrapolated from a Gaussian smearing of 0.2 eV. Each energy had a search for lower electronic states. rev-vdW-DF2's also tested for a magnet, and the other methods have spin only where it found one. Each layer is the lowest that was found with every copy whole and touching the slab, and with no atom of the slab over about 1.8 Å from its site. It has to repeat with the cell, so an order that doesn't fit is missed. Copies may not come within bonding distance, of about 1.25 single bonds, except by metal, Si or B atoms, or as bare P. Nothing here tests a layer against breaking up, or against a compound of the film.", "known_errors": ["Against 9 binding energies of H, O and small molecules on Ru, Rh and Ir, derived from measurements, the mean absolute error was 0.33 eV (29% of the mean size) in rev-vdW-DF2, 0.49 (43%) in r²SCAN+rVV10, 0.33 (29%) in optB88-vdW and 0.29 (25%) in RPBE. In rev-vdW-DF2, all of them were too strong. RPBE's error is mostly that of NH₃ and two alkanes, which it binds too weakly or not at all. In rev-vdW-DF2, 7 differences between them of over 0.2 eV (0.61 on average) were 25% off, and 100% had the right sign. So rev-vdW-DF2 missed our pass mark (0.2 eV and 25%, with differences under 50% off and 85% right in sign). Trends between faces are barely tested. No measured case had a halogen, a precursor or a large ligand, or was on Mo or a compound.", "Against the 7 densest layers seen in vacuum on Ru and Rh, the mean absolute error was 0.10 of a layer (17% of the mean size) in rev-vdW-DF2, 0.14 (23%) in r²SCAN+rVV10, 0.10 (17%) in optB88-vdW and 0.08 (14%) in RPBE. Ours end where one more molecule binds by under 30 kT, partly at assumed temperatures, and Cl's and Br's were 56% and 31% too dense in rev-vdW-DF2, though slow sticking may limit the measured ones. Against 2 measured falls of binding with coverage on Ru, the mean absolute error was 0.18 eV (41% of the mean size) in rev-vdW-DF2, 0.15 (34%) in r²SCAN+rVV10, 0.18 (40%) in optB88-vdW and 0.07 (16%) in RPBE. So rev-vdW-DF2 met our pass mark (20% in the layers, and 0.2 eV and 50% in the falls). No measured case was of a large ligand, or on Mo or a compound.", "For 42 random fragments and faces, a search twice as long from another seed differed by 0.010 eV a copy on average over 216 counts (4% of their mean change with coverage), and 0.24 at worst, where no atom of the slab had moved by over 0.8 Å. Where one had, it was 0.037 eV a copy on average over 69 counts (11% of their mean change with coverage), and 0.23 at worst.", "In 54 random cases with no spin in the narrower cells, VASP's r²SCAN+rVV10 gave the changes in a copy's mean energy with coverage within 0.011 eV of this program's on average (2.4% of their mean size), and 0.05 eV at worst."], "search": "At each count the learned potential PET-MAD began 64 to 96 relaxations, of ordered and random arrangements and of changes to the lowest. Another learned potential also ranked the lowest, with short anneals. DFT relaxed up to 5 of each count, and a lower one may exist.", "reaction": "2 CH4(g) → CH3C* + 2.5 H2(g)", "how_to_read": "A further copy's energy is the mean for those added since the row before. Structures have z from the clean slab's highest atom, and leave out H. Distances between copies leave out H. Only the last listed copy vibrates, with everything else still, and it needn't be a typical one.", "clean_face_in_rev-vdW-DF2": {"sides_Å": [[11.3, 0.0], [-0.33, 9.78]], "repeats_of_its_smallest_cell": 3, "work_function_eV": 4.38, "highest_atoms_Å": "Si 7.23 2.15 -2.34; Si 3.25 8.67 -2.34; Si 10.89 5.41 -2.34; Ti 9.73 1.04 -2.31; Ti 5.75 7.56 -2.31; Ti 2.09 4.30 -2.31; Si 4.61 3.26 -2.24; Si 0.95 0.00 -2.24; Si 8.27 6.52 -2.24; Si 8.34 4.55 -0.61; Si 4.68 1.29 -0.61; Si 0.70 7.81 -0.61; Ti 10.79 3.55 -0.62; Ti 7.13 0.28 -0.62; Ti 3.15 6.81 -0.62; Si 1.98 2.47 -0.55; Si 9.29 8.99 -0.55; Si 5.63 5.73 -0.55; Si 11.26 1.05 -0.03; Si 7.28 7.57 -0.03; Si 3.62 4.31 -0.03; Ti 6.21 3.27 -0.07; Ti 2.55 0.00 -0.07; Ti 9.87 6.53 -0.07; Si 8.75 2.11 0.00; Si 4.76 8.63 0.00; Si 1.10 5.37 0.00"}, "layers": [{"copies": 1, "per_nm²": 0.9, "each_further_copy_eV": {"rev-vdW-DF2": 1.32, "r²SCAN+rVV10": 1.49, "optB88-vdW": 1.3, "RPBE": 2.07, "range": "0.77 eV, 50% of their mean size (0.19 eV without RPBE)", "signs": "agree"}, "in_rev-vdW-DF2": {"copies_by_their_bonds": {"C to 1 Si and 2 Ti; C to 1 Ti; H to 1 Ti": 1}, "bonds_to_the_slab_Å": {"C–Si": "1.84", "C–Ti": "2.05 to 2.51", "H–Ti": "2.08"}, "mean_bader_charge_e": -1.45, "work_function_eV": 4.17, "largest_move_of_a_slab_atom_Å": 0.16, "the_last_copy's_wavenumbers_cm-1": "135 207 241 379 430 474 978 999 1116 1332 1395 1486 2402 2939 2989", "structure_Å": "C 7.39 1.69 0.97; C 6.85 2.29 2.23"}}, {"copies": 2, "per_nm²": 1.8, "each_further_copy_eV": {"rev-vdW-DF2": 1.23, "r²SCAN+rVV10": 1.32, "optB88-vdW": 1.23, "RPBE": 2.1, "range": "0.87 eV, 59% of their mean size (0.09 eV without RPBE)", "signs": "agree"}, "mean_of_all_copies_eV": {"rev-vdW-DF2": 1.27, "r²SCAN+rVV10": 1.4, "optB88-vdW": 1.26, "RPBE": 2.08}, "in_rev-vdW-DF2": {"copies_by_their_bonds": {"C to 1 Ti; C to 3 Si and 1 Ti": 1, "C to 1 Ti; C to 2 Si and 2 Ti": 1}, "bonds_to_the_slab_Å": {"C–Si": "1.84 to 2.06", "C–Ti": "2.24 to 2.66"}, "to_the_nearest_other_copy_Å": "3.23", "mean_bader_charge_e": -1.78, "work_function_eV": 3.93, "largest_move_of_a_slab_atom_Å": 0.44, "the_last_copy_is_bonded": "C to 1 Ti; C to 2 Si and 2 Ti", "the_last_copy's_wavenumbers_cm-1": "140 192 258 349 436 665 994 1018 1063 1351 1387 1460 2517 2941 2999", "structure_Å": "C 10.59 8.63 0.59; C 10.38 8.16 2.02; C 1.13 1.70 0.60; C 1.66 1.46 2.00"}}, {"copies": 3, "per_nm²": 2.7, "each_further_copy_eV": {"rev-vdW-DF2": 1.47, "r²SCAN+rVV10": 1.66, "optB88-vdW": 1.46, "RPBE": 2.24, "range": "0.78 eV, 46% of their mean size (0.20 eV without RPBE)", "signs": "agree"}, "mean_of_all_copies_eV": {"rev-vdW-DF2": 1.34, "r²SCAN+rVV10": 1.49, "optB88-vdW": 1.33, "RPBE": 2.14}, "in_rev-vdW-DF2": {"copies_by_their_bonds": {"C to 1 Si and 2 Ti; C to 1 Ti; H to 1 Ti": 1, "C to 1 Ti; C to 3 Si and 1 Ti": 1, "C to 1 Ti; C to 2 Si and 2 Ti": 1}, "bonds_to_the_slab_Å": {"C–Si": "1.84 to 2.07", "C–Ti": "2.06 to 2.66", "H–Ti": "2.08"}, "to_the_nearest_other_copy_Å": "3.24 to 4.59", "mean_bader_charge_e": -1.66, "work_function_eV": 3.75, "largest_move_of_a_slab_atom_Å": 0.46, "the_last_copy_is_bonded": "C to 1 Ti; C to 2 Si and 2 Ti", "the_last_copy's_wavenumbers_cm-1": "142 194 261 346 440 661 995 1017 1064 1352 1386 1460 2506 2940 2996", "structure_Å": "C 7.35 1.66 1.00; C 6.77 2.24 2.24; C 10.61 8.61 0.60; C 10.40 8.16 2.03; C 1.14 1.70 0.60; C 1.67 1.46 2.00"}}, {"copies": 4, "per_nm²": 3.6, "each_further_copy_eV": {"rev-vdW-DF2": 1.49, "r²SCAN+rVV10": 1.7, "optB88-vdW": 1.41, "RPBE": 2.17, "range": "0.76 eV, 45% of their mean size (0.29 eV without RPBE)", "signs": "agree"}, "mean_of_all_copies_eV": {"rev-vdW-DF2": 1.38, "r²SCAN+rVV10": 1.54, "optB88-vdW": 1.35, "RPBE": 2.14}, "in_rev-vdW-DF2": {"copies_by_their_bonds": {"C to 1 Si and 2 Ti; C to 1 Ti; H to 1 Ti": 3, "C to 2 Si and 1 Ti": 1}, "bonds_to_the_slab_Å": {"C–Si": "1.83 to 1.86", "C–Ti": "2.04 to 2.53", "H–Ti": "2.07 to 2.11"}, "to_the_nearest_other_copy_Å": "3.47 to 4.83", "mean_bader_charge_e": -1.53, "work_function_eV": 3.73, "largest_move_of_a_slab_atom_Å": 0.32, "the_last_copy_is_bonded": "C to 1 Si and 2 Ti; C to 1 Ti; H to 1 Ti", "the_last_copy's_wavenumbers_cm-1": "138 213 260 375 444 467 978 1002 1113 1331 1392 1494 2354 2922 2970", "structure_Å": "C 8.52 8.24 0.79; C 8.57 8.58 2.27; C 11.02 4.95 0.96; C 10.42 5.40 2.25; C 3.36 8.14 0.98; C 2.77 8.71 2.23; C 7.40 1.65 0.98; C 6.81 2.19 2.24"}}, {"copies": 6, "per_nm²": 5.4, "each_further_copy_eV": {"rev-vdW-DF2": 1.62, "r²SCAN+rVV10": 1.77, "optB88-vdW": 1.6, "RPBE": 2.51, "range": "0.91 eV, 49% of their mean size (0.17 eV without RPBE)", "signs": "agree"}, "mean_of_all_copies_eV": {"rev-vdW-DF2": 1.46, "r²SCAN+rVV10": 1.62, "optB88-vdW": 1.43, "RPBE": 2.26}, "in_rev-vdW-DF2": {"copies_by_their_bonds": {"C to 1 Si and 2 Ti; C to 1 Ti; H to 1 Ti": 2, "C to 2 Si and 1 Ti": 2, "C to 1 Ti; C to 3 Si and 1 Ti": 1, "C to 2 Si and 2 Ti": 1}, "bonds_to_the_slab_Å": {"C–Si": "1.82 to 2.08", "C–Ti": "2.03 to 2.61", "H–Ti": "2.06 to 2.10"}, "to_the_nearest_other_copy_Å": "2.96 to 3.53", "mean_bader_charge_e": -1.63, "work_function_eV": 3.52, "largest_move_of_a_slab_atom_Å": 0.56, "the_last_copy_is_bonded": "C to 1 Si and 2 Ti; C to 1 Ti; H to 1 Ti", "the_last_copy's_wavenumbers_cm-1": "155 208 259 361 445 505 977 1009 1122 1343 1388 1499 2516 2926 2987", "structure_Å": "C 10.62 8.61 0.57; C 10.37 8.12 1.97; C 1.07 1.70 0.70; C 0.98 2.12 2.17; C 3.18 8.16 0.96; C 2.73 8.77 2.25; C 4.84 4.96 0.78; C 5.03 5.44 2.22; C 6.31 8.69 1.20; C 6.48 8.86 2.69; C 7.35 1.77 0.98; C 6.83 2.36 2.24"}}, {"copies": 8, "per_nm²": 7.2, "each_further_copy_eV": {"rev-vdW-DF2": 1.95, "r²SCAN+rVV10": 2.16, "optB88-vdW": 1.93, "RPBE": 2.88, "range": "0.95 eV, 43% of their mean size (0.23 eV without RPBE)", "signs": "agree"}, "mean_of_all_copies_eV": {"rev-vdW-DF2": 1.58, "r²SCAN+rVV10": 1.75, "optB88-vdW": 1.56, "RPBE": 2.42}, "in_rev-vdW-DF2": {"copies_by_their_bonds": {"C to 1 Si and 2 Ti; C to 1 Ti; H to 1 Ti": 3, "C to 2 Si and 1 Ti": 2, "C to 3 Si and 1 Ti": 2, "C to 2 Si and 2 Ti": 1}, "bonds_to_the_slab_Å": {"C–Si": "1.83 to 2.14", "C–Ti": "2.03 to 2.65", "H–Ti": "2.06 to 2.11"}, "to_the_nearest_other_copy_Å": "2.89 to 3.23", "mean_bader_charge_e": -1.61, "work_function_eV": 3.5, "largest_move_of_a_slab_atom_Å": 0.41, "the_last_copy_is_bonded": "C to 1 Si and 2 Ti; C to 1 Ti; H to 1 Ti", "the_last_copy's_wavenumbers_cm-1": "210 259 347 403 466 499 974 1010 1121 1342 1390 1492 2515 2945 2998", "structure_Å": "C 3.17 8.12 0.92; C 2.47 8.54 2.17; C 10.31 2.18 1.25; C 10.40 2.41 2.74; C -0.20 5.04 0.98; C -0.46 5.83 2.22; C 3.28 2.19 0.62; C 3.21 2.16 2.15; C 7.78 5.90 0.70; C 7.73 5.54 2.18; C 6.34 8.68 1.24; C 6.53 8.90 2.72; C 4.74 4.98 0.71; C 4.46 5.43 2.16; C 7.17 1.74 0.98; C 6.63 2.31 2.24"}}, {"copies": 9, "per_nm²": 8.1, "each_further_copy_eV": {"rev-vdW-DF2": 2.13, "r²SCAN+rVV10": 2.27, "optB88-vdW": 2.02, "RPBE": 2.88, "range": "0.86 eV, 37% of their mean size (0.25 eV without RPBE)", "signs": "agree"}, "mean_of_all_copies_eV": {"rev-vdW-DF2": 1.64, "r²SCAN+rVV10": 1.81, "optB88-vdW": 1.61, "RPBE": 2.47}, "in_rev-vdW-DF2": {"copies_by_their_bonds": {"C to 2 Si and 1 Ti": 3, "C to 1 Si and 2 Ti": 2, "C to 1 Ti; C to 2 Si and 1 Ti; H to 1 Ti": 1, "C to 1 Ti; C to 3 Si and 1 Ti; H to 1 Ti": 1, "C to 1 Ti; C to 2 Si and 1 Ti": 1, "C to 2 Si": 1}, "bonds_to_the_slab_Å": {"C–Si": "1.82 to 2.03", "C–Ti": "2.07 to 2.65", "H–Ti": "2.08 to 2.10"}, "to_the_nearest_other_copy_Å": "2.96 to 3.18", "mean_bader_charge_e": -1.62, "work_function_eV": 3.53, "largest_move_of_a_slab_atom_Å": 0.63, "the_last_copy_is_bonded": "C to 2 Si and 1 Ti", "the_last_copy's_wavenumbers_cm-1": "129 210 217 339 414 599 984 1012 1101 1342 1423 1426 2905 2950 2963", "structure_Å": "C 4.32 2.64 0.70; C 5.06 2.57 2.00; C 7.96 5.95 0.88; C 7.54 5.58 2.29; C 3.20 8.35 1.13; C 3.26 8.36 2.65; C 10.63 8.55 0.58; C 10.49 8.08 2.01; C 10.89 4.86 1.08; C 10.93 4.68 2.58; C 1.11 1.58 0.59; C 1.65 1.49 2.00; C 2.68 5.36 1.19; C 2.85 5.31 2.69; C 9.54 1.59 1.32; C 9.42 1.75 2.80; C 6.33 8.77 1.16; C 6.61 9.06 2.62"}}, {"copies": 10, "per_nm²": 9.0, "each_further_copy_eV": {"rev-vdW-DF2": 3.65, "r²SCAN+rVV10": 3.8, "optB88-vdW": 3.65, "RPBE": 4.93, "range": "1.28 eV, 32% of their mean size (0.15 eV without RPBE)", "signs": "agree"}, "mean_of_all_copies_eV": {"rev-vdW-DF2": 1.84, "r²SCAN+rVV10": 2.01, "optB88-vdW": 1.81, "RPBE": 2.72}, "in_rev-vdW-DF2": {"copies_by_their_bonds": {"C to 2 Si and 1 Ti": 4, "C to 1 Si and 2 Ti": 3, "C to 3 Si and 1 Ti": 1, "C to 1 Ti; C to 3 Si and 1 Ti": 1, "C to 1 Ti; C to 2 Si and 1 Ti; H to 1 Ti": 1}, "bonds_to_the_slab_Å": {"C–Si": "1.81 to 2.07", "C–Ti": "2.02 to 2.61", "H–Ti": "2.14"}, "to_the_nearest_other_copy_Å": "2.69 to 3.15", "mean_bader_charge_e": -1.61, "work_function_eV": 3.57, "largest_move_of_a_slab_atom_Å": 0.47, "the_last_copy_is_bonded": "C to 2 Si and 1 Ti", "the_last_copy's_wavenumbers_cm-1": "221 242 286 373 450 614 987 1007 1082 1345 1428 1444 2912 2959 3010", "structure_Å": "C 4.07 2.69 0.58; C 4.29 2.57 2.08; C 7.93 5.90 0.80; C 7.59 5.41 2.19; C 3.20 8.32 1.13; C 3.26 8.36 2.64; C 10.61 8.58 0.56; C 10.35 8.18 2.00; C 10.92 4.95 1.10; C 11.01 5.01 2.62; C 1.27 1.50 0.56; C 1.65 1.14 1.98; C 2.71 5.44 1.20; C 2.85 5.41 2.70; C 7.07 1.78 1.04; C 7.17 1.67 2.54; C 10.01 1.89 1.30; C 10.17 2.08 2.78; C 6.30 8.63 1.24; C 6.46 8.49 2.74"}}, {"copies": 11, "per_nm²": 10.0, "each_further_copy_eV": {"rev-vdW-DF2": 3.76, "r²SCAN+rVV10": 3.82, "optB88-vdW": 3.82, "RPBE": 5.35, "range": "1.59 eV, 38% of their mean size (0.06 eV without RPBE)", "signs": "agree"}, "mean_of_all_copies_eV": {"rev-vdW-DF2": 2.02, "r²SCAN+rVV10": 2.17, "optB88-vdW": 1.99, "RPBE": 2.96}, "in_rev-vdW-DF2": {"copies_by_their_bonds": {"C to 2 Si and 1 Ti": 4, "C to 3 Si and 1 Ti": 3, "C to 1 Si and 2 Ti; C to 1 Ti; H to 1 Ti": 2, "C to 1 Si and 2 Ti": 1, "C to 2 Si": 1}, "bonds_to_the_slab_Å": {"C–Si": "1.78 to 2.12", "C–Ti": "2.00 to 2.50", "H–Ti": "2.07 to 2.09"}, "to_the_nearest_other_copy_Å": "2.78 to 3.13", "mean_bader_charge_e": -1.63, "work_function_eV": 3.51, "largest_move_of_a_slab_atom_Å": 0.51, "the_last_copy_is_bonded": "C to 2 Si", "the_last_copy's_wavenumbers_cm-1": "221 272 287 336 451 688 952 1027 1114 1339 1430 1437 2919 2954 2992", "structure_Å": "C 2.30 5.28 1.38; C 2.19 5.60 2.84; C 7.02 1.80 0.90; C 6.92 2.62 2.14; C 6.29 8.71 1.19; C 6.41 8.94 2.67; C 1.26 1.52 0.73; C 1.23 2.11 2.14; C 10.69 4.91 0.98; C 10.59 4.70 2.47; C 5.00 5.16 0.74; C 5.08 5.48 2.23; C 3.22 8.14 0.98; C 2.68 8.67 2.26; C -0.59 8.57 0.59; C -0.63 8.38 2.11; C 7.84 6.00 0.58; C 8.02 6.07 2.09; C 4.00 2.44 0.64; C 4.12 1.89 2.06; C 9.78 1.56 1.41; C 9.63 1.45 2.90"}}, {"copies": 12, "per_nm²": 10.9, "each_further_copy_eV": {"rev-vdW-DF2": 5.33, "r²SCAN+rVV10": 5.5, "optB88-vdW": 5.37, "RPBE": 6.84, "range": "1.51 eV, 26% of their mean size (0.17 eV without RPBE)", "signs": "agree"}, "mean_of_all_copies_eV": {"rev-vdW-DF2": 2.29, "r²SCAN+rVV10": 2.45, "optB88-vdW": 2.28, "RPBE": 3.28}, "in_rev-vdW-DF2": {"copies_by_their_bonds": {"C to 2 Si and 1 Ti": 4, "C to 3 Si and 1 Ti": 2, "C to 2 Si and 2 Ti": 2, "C to 1 Si and 2 Ti": 2, "C to 1 Ti; C to 3 Si and 1 Ti": 1, "C to 1 Si and 2 Ti; C to 1 Ti; H to 1 Ti": 1}, "bonds_to_the_slab_Å": {"C–Si": "1.78 to 2.25", "C–Ti": "2.03 to 2.64", "H–Ti": "2.14"}, "to_the_nearest_other_copy_Å": "2.68 to 2.97", "mean_bader_charge_e": -1.63, "work_function_eV": 3.56, "largest_move_of_a_slab_atom_Å": 0.46, "the_last_copy_is_bonded": "C to 1 Si and 2 Ti", "the_last_copy's_wavenumbers_cm-1": "292 350 358 407 444 529 953 991 1027 1338 1437 1467 2928 3023 3061", "structure_Å": "C -0.03 8.94 0.50; C 0.32 8.93 1.97; C 5.95 8.59 1.32; C 6.10 8.93 2.78; C 4.94 5.10 0.69; C 5.02 5.67 2.09; C 2.26 5.11 1.47; C 2.34 5.05 2.99; C 3.98 2.34 0.59; C 3.92 1.61 1.93; C 1.19 1.85 0.63; C 1.23 2.38 2.05; C 10.61 5.10 1.10; C 10.68 5.28 2.61; C 6.97 1.66 0.94; C 6.65 2.27 2.25; C 8.50 8.40 0.49; C 8.86 8.21 1.95; C 7.73 5.70 0.63; C 7.78 5.09 2.01; C 9.80 1.90 1.35; C 9.67 1.90 2.85; C 3.04 8.22 1.07; C 3.10 8.23 2.59"}}], "denser_layers": "The search stopped once further copies bound over 3.5 eV more weakly than a lone one on PET-MAD. Beyond 11 in the cell further copies bind over 3.5 eV more weakly than a lone one in rev-vdW-DF2, so those rows are forced packings. A real layer may saturate well before that.", "whether_the_methods_agree_on_further_copies": {"margin_eV": 0.05, "on_each_member's_sign": {"agree": 10, "disagree": 0}, "on_each_pair's_order": {"agree": 41, "disagree": 0, "too_close_to_tell": 4}}, "run_times": ["a search for a fragment's layers with the learned potential PET-MAD (137 atoms): 5,447 s on 16 vCPUs (Intel Xeon).", "anneals by molecular dynamics, and relaxations with a learned potential, and not DFT, 10 runs (77 to 132 atoms): 93 to 142 s each on one shared H100.", "relaxations with a learned potential, and not DFT, 10 runs (77 to 132 atoms): 2 to 4 s each on one shared H100.", "rev-vdW-DF2 relaxation of a slab in our DFT code, 43 runs (72 to 132 atoms): 31 to 813 s each on 16 vCPUs (AMD EPYC, Intel Xeon).", "rev-vdW-DF2 single point on a slab in our DFT code, with a search for lower electronic states, 12 runs (72 to 132 atoms): 14 to 774 s each on 16 vCPUs (AMD EPYC, Intel Xeon).", "r²SCAN+rVV10 single point on a slab in our DFT code, with a search for lower electronic states, 11 runs (72 to 132 atoms): 104 to 463 s each on 16 vCPUs (AMD EPYC, Intel Xeon).", "optB88-vdW single point on a slab in our DFT code, with a search for lower electronic states, 11 runs (72 to 132 atoms): 31 to 143 s each on 16 vCPUs (AMD EPYC, Intel Xeon).", "RPBE single point on a slab in our DFT code, with a search for lower electronic states, 11 runs (72 to 132 atoms): 24 to 233 s each on 16 vCPUs (AMD EPYC, Intel Xeon).", "rev-vdW-DF2 force constants of an adsorbate by finite differences in our DFT code, 10 runs (77 to 132 atoms): 320 to 1,707 s each on 16 vCPUs (AMD EPYC, Intel Xeon)."]}